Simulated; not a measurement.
{"formula": "RbNbBr3Cl3", "space_group": "R3m", "property": "band gap", "method": {"name": "HSE06, without phonons or spin–orbit coupling, but for the values that name the coupling", "program": "dft", "known_error": "We have no test on such crystals, and in our tests on other compounds of early transition metals HSE06 was usually wider than the measured gap, mostly an edge of absorption, by 0.4 to 1.0 eV."}, "notes": ["The change that spin–orbit coupling makes to the gap is from HSE06 made self-consistent with it.", "Coordinates of k are in the reciprocal axes of the conventional cell."], "structure": {"cell": {"a": 7.269, "c": 17.283}, "sites": [["Rb", "3a", 0, 0, 0], ["Nb", "3a", 0, 0, 0.2528], ["Br", "9b", 0.1633, 0.8367, 0.3374], ["Cl", "9b", 0.1792, 0.8208, 0.8409]], "relaxed_in": "r²SCAN+rVV10", "starting_structure": "a calculated one, made by putting other elements into a structure from the Materials Project or the Crystallography Open Database and relaxing it with the learned potential PET-OMat"}, "values": {"band_gap_eV": 2.42, "gap_type": "indirect, but nearly direct", "valence_top_at": "Γ", "conduction_bottom_at": "zone-boundary point k = (0, 0.5, 1)", "least_direct_gap_eV": 2.44, "least_direct_gap_at": "Γ", "band_gap_with_spin_orbit_eV": 2.29, "gap_type_with_spin_orbit": "direct", "conduction_bottom_with_spin_orbit_at": "Γ", "least_direct_gap_with_spin_orbit_eV": 2.29}, "ground_state": {"method": "r²SCAN+rVV10", "program": "dft", "energy_above_hull_meV_per_atom": 33, "band_gap_eV": 1.72, "magnetic_order": "none"}, "run_times": {"this_property": ["HSE06 single point with band energies (8 atoms, 50 k-points, bands at 2 k-points): 19 s on 16 vCPUs (AMD EPYC).", "r²SCAN+SOC single point with band energies (8 atoms, 3×3×3 k-mesh, with a search for the band edges over many further k-points): 9 s on 16 vCPUs (AMD EPYC).", "HSE06+SOC single point with band energies (8 atoms, 50 k-points, bands at 1 k-point): 1.7 min on 16 vCPUs (AMD EPYC).", "r²SCAN single point, 2 runs (8 atoms): 5 s (50 k-points) and 8 s (175 k-points) on 4 vCPUs (AMD EPYC).", "r²SCAN single point with band energies, 2 runs (8 atoms, 50 k-points): 5 s (bands at 8 k-points) and 8 s (bands at 33 k-points) on 4 vCPUs (AMD EPYC).", "Together these used 36 vCPU-minutes."]}}